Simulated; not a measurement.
{"formula": "MnTi2NbO8", "space_group": "Cmmm", "property": "lattice thermal conductivity", "of": {"temperature_K": 300}, "method": {"name": "harmonic phonons by finite displacements in r²SCAN+U", "program": "Our DFT code for the forces and phonopy 4.13 for the interpolation, with our own scripts for the force constants and sums", "known_error": "In our tests of r²SCAN, 11 of 136 crystals with a measured structure had an imaginary mode, and in 7 crystals whose lowest mode was at 20i to 73i cm⁻¹, VASP's lay within 9 cm⁻¹ of it."}, "notes": ["Its magnetic state has less symmetry than its space group, as has any distortion that comes with it, which can split modes, and where it makes two kinds of one named point, the softer is listed.", "Wavevectors q are in the reciprocal axes of the conventional cell.", "The remaining notes are on the crystal's structure and ground state.", "In our tests on oxides, the gap in r²SCAN with a U missed measured ones by 0.5 eV on average, and was about as often too wide as too narrow.", "r²SCAN+U can choose the wrong magnetic order, or give one to a crystal that really has none."], "caution": "Some of these results are doubtful; see the notes after them.", "structure": {"cell": {"a": 6.571, "b": 6.671, "c": 5.94}, "sites": [["Mn", "2a", 0, 0, 0], ["Ti", "4l", 0, 0.5, 0.2397], ["Nb", "2d", 0, 0, 0.5], ["O", "4i", 0, 0.3151, 0], ["O", "4j", 0, 0.3041, 0.5], ["O", "8o", 0.1953, 0, 0.2485]], "relaxed_in": "r²SCAN+U (U = 1.7 eV on Mn and 1.4 eV on Ti)", "starting_structure": "a calculated one from the Alexandria database"}, "values": {"conductivity_W_per_m_K": null}, "ground_state": {"method": "r²SCAN+U", "program": "our DFT code", "energy_above_hull_meV_per_atom": 21, "magnetic_order": "antiferromagnetic"}, "notes_on_the_results": {"notes": ["No conductivity was calculated, since the Boltzmann equation needs every phonon to be real.", "There are imaginary modes at 2 of the 8 wavevectors that were calculated. The lowest calculated mode is 93i cm⁻¹ at q = (1, 0, 1/2). It has 52% of its kinetic energy on Nb and 46% on Ti, and moves the atoms mostly along b. So the crystal would distort at 0 K, unless zero-point motion prevents it. Heat can make such a structure stable, which harmonic phonons can't show."]}, "run_times": {"this_property": ["Our DFT code, r²SCAN+U single point, 102 runs (spin-polarised): from 30 s (24 atoms, 96 k-points) to 2.1 min (48 atoms, 48 k-points) on 16 vCPUs (AMD EPYC), summing to 1.8 h.", "Our DFT code, PBEsol+U single point, 4 runs (24 atoms, spin-polarised): from 11 s (24 k-points, light settings) to 17 s (32 k-points) on 4 vCPUs (AMD EPYC), summing to 57 s.", "Our DFT code, PBEsol+U single point (24 atoms, 144 k-points, spin-polarised): 17 s on 16 vCPUs (AMD EPYC).", "Our DFT code, PBEsol+U search for the lowest filling of the orbitals, 2 runs (24 atoms, 12 k-points, spin-polarised, light settings): 8 to 10 s each on 4 vCPUs (AMD EPYC).", "Our DFT code, PBEsol+U relaxation (24 atoms, 32 k-points, spin-polarised, 7 steps): 15 s on 16 vCPUs (AMD EPYC).", "Our DFT code, PBEsol+U single point with band energies, 4 runs (24 atoms, 144 k-points, spin-polarised): from 13 s (bands at 17 k-points) to 35 s (bands at 113 k-points) on 16 vCPUs (AMD EPYC), summing to 1.7 min.", "Our DFT code, PBEsol+U DFPT permittivity and Born charges with their ground state (24 atoms, 96 k-points, further k-points of its own for the field's response, spin-polarised): 2.5 min on 16 vCPUs (AMD EPYC).", "phonopy, phonon spectrum and thermal properties from given force constants (12 atoms): 5 s on 4 vCPUs (AMD EPYC).", "phonopy, phonon density of states from given force constants (12 atoms): 3 s on 4 vCPUs (AMD EPYC).", "Together these used 31 vCPU-hours."]}}